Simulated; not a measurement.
{"formula": "Ba6Sb2NSe", "space_group": "P2_1/c", "property": "relaxed structure and formation energy", "method": {"name": "r²SCAN+rVV10", "program": "dft"}, "notes": ["The values with spin–orbit coupling rest on a further run, with no atom moved and the spins started along c. All the others leave it out.", "The hull is built from a list of measured and predicted phases of these elements, in the same method. Most of those were relaxed by a learned potential and then loosely by DFT, which in a few left the potential's cell as it was.", "The states at the Fermi level are averaged over about 0.1 eV.", "A label such as Ba1 counts that element's sites, in the structure's order.", "Our list of phases has no other structure of this formula, so none was compared."], "caution": "Some of these results are doubtful; see the notes after them.", "values": {"formation_energy_eV_per_atom": -1.282, "energy_above_hull_meV_per_atom": 100, "cohesive_energy_eV_per_atom": 3.93, "band_gap_eV": 0.0, "states_at_fermi_level_per_eV_per_atom": 0.38, "unenhanced_sommerfeld_coefficient_mJ_per_K2_per_mol_of_atoms": 0.89, "density_g_per_cm3": 5.09, "volume_Å3_per_atom": 37.83, "magnetic_order": "ferromagnetic", "kind_of_order_is_decided_in_this_method": false, "net_moment_μB_per_formula_unit": 0.99, "formation_energy_with_spin_orbit_eV_per_atom": -1.284, "band_gap_with_spin_orbit_eV": 0.0, "states_at_fermi_level_with_spin_orbit_per_eV_per_atom": 0.38, "dimensions_of_bonding": 3, "is_polar": false, "nearest_neighbours_Å": {"Ba–N": 2.72, "Ba–Se": 3.18, "Ba–Sb": 3.47}, "neighbours": {"Ba1": "1 N at 2.86 Å, 1 Se at 3.22 Å, 3 Sb (1 at 3.58, 1 at 3.63 and 1 at 3.90 Å) and 3 Ba (1 at 3.85, 1 at 3.91 and 1 at 3.99 Å)", "Ba2": "1 N at 2.80 Å, 1 Se at 3.29 Å, 3 Sb (1 at 3.47, 1 at 3.62 and 1 at 3.96 Å) and 3 Ba (1 at 3.85, 1 at 3.86 and 1 at 3.94 Å)", "Ba3": "1 N at 2.72 Å, 1 Se at 3.18 Å and 2 Sb at 3.48 and 3.55 Å [BaNSeSb₂, with angles of 87 to 148°]", "Sb": "8 Ba at 3.47 to 3.96 Å [1 more Ba at 4.40 Å]", "N": "6 Ba (2 at 2.72, 2 at 2.80 and 2 at 2.86 Å) [NBa₆ octahedron, angles 86 to 94°]", "Se": "6 Ba (2 at 3.18, 2 at 3.22 and 2 at 3.29 Å) [SeBa₆ octahedron, angles 85 to 95°]"}, "lowest_mixture_of_other_formulas": [{"formula": "Ba3SbN", "space_group": "P6_3/mmc", "share_of_atoms": 0.5, "formation_energy_eV_per_atom": -1.132, "structure_is_from": "the Materials Project"}, {"formula": "Ba5Sb3", "space_group": "P6_3/mcm", "share_of_atoms": 0.267, "formation_energy_eV_per_atom": -1.262, "structure_is_from": "the Materials Project"}, {"formula": "BaSe", "space_group": "Fm-3m", "share_of_atoms": 0.2, "formation_energy_eV_per_atom": -2.395, "structure_is_from": "the Materials Project"}, {"formula": "Ba", "share_of_atoms": 0.033}], "energy_above_that_mixture_meV_per_atom": 100}, "structure": {"cell": {"a": 7.645, "b": 8.736, "c": 13.674, "beta": 124.06}, "sites": [["Ba", "4e", 0.1124, 0.2132, 0.4481], ["Ba", "4e", 0.2479, 0.6739, 0.45], ["Ba", "4e", 0.3292, 0.0328, 0.2292], ["Sb", "4e", 0.2061, 0.0892, 0.7482], ["N", "2a", 0, 0, 0], ["Se", "2d", 0.5, 0, 0.5]], "relaxed_in": "r²SCAN+rVV10", "before_relaxation": {"source": "a calculated one from the Alexandria database", "space_group": "P2_1/c", "cell": {"a": 7.811, "b": 8.799, "c": 13.886, "beta": 124.19}, "sites": [["Ba", "4e", 0.114, 0.2131, 0.4459], ["Ba", "4e", 0.2427, 0.6744, 0.4469], ["Ba", "4e", 0.335, 0.0347, 0.2301], ["Sb", "4e", 0.2086, 0.0883, 0.7476], ["N", "2a", 0, 0, 0], ["Se", "2d", 0.5, 0, 0.5]]}}, "notes_on_the_results": {"notes": ["DFT reaches this structure both by itself and after a learned potential has taken the relaxation's first steps. No distortion of lower symmetry was looked for, except any that an order of spins or orbitals brings, so the crystal may be unstable against one.", "The formation energy is relative to bcc Ba, rhombohedral Sb, N₂ molecules and trigonal Se.", "The magnetic order is undecided, since a rougher run with opposed spins, which are slight within the atomic spheres, ended near or below parallel spins and wasn't followed up. DFT often gives a metal weak moments that the real one lacks, so this one's may not be real."], "on_the_method": {"known_error": "On compounds with a large volume per atom in our tests, it missed measured formation enthalpies by 0.06 eV per atom and volumes by 1.7% on average. Its competing phases and elements may have used any of our builds. Put on one zero, their energies agreed within 0.13 meV per atom in nine of ten, but about one magnetic run in fifty ended in another state."}}, "run_times": {"relaxation_and_ground_state": ["The learned potential PET-MAD, first guess at the structure, which DFT may not use (20 atoms): 17 s on 4 vCPUs (AMD EPYC).", "r²SCAN+rVV10 single point, 13 runs (20 atoms): from 10 s (12 k-points, spin-polarised) to 2.1 min (72 k-points, spin-polarised, light settings) on 16 vCPUs, summing to 11 min.", "r²SCAN+rVV10 relaxation, 6 runs (20 atoms): from 28 s (120 k-points, 2 steps) to 1.9 min (60 k-points, spin-polarised, 7 steps) on 16 vCPUs (Intel Xeon), summing to 6.3 min.", "r²SCAN+rVV10 single point with band energies, 2 runs (20 atoms, 120 k-points, spin-polarised): 39 s (bands at 27 k-points) and 2.7 min (bands at 127 k-points) on 16 vCPUs.", "r²SCAN+rVV10 single point with density of states (20 atoms, 36 k-points, 288-point k-mesh for the density of states, spin-polarised): 55 s on 16 vCPUs (AMD EPYC).", "r²SCAN+rVV10+SOC single point with density of states (20 atoms, 36 k-points, 288-point k-mesh for the density of states): 4.6 min on 16 vCPUs (Intel Xeon).", "Together these used 7.0 vCPU-hours."]}}